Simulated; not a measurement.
{"property": "binding of a point defect to a dislocation", "host": "GaAs", "host_structure": "zinc-blende", "dislocation": "perfect 60° dislocation", "burgers_vector": "1/2⟨110⟩, 4.01 Å long", "line": "⟨110⟩", "glide_plane": "{111}", "core": "Ga core", "form": "glide set, with a 5/7 ring and a single period (rings as seen along the line)", "defect": "As vacancy", "series": ["Substitutes for As, and its vacancy, at the perfect 60° dislocation (Ga core) in GaAs, by defect", "As vacancy at the dislocations of GaAs, by dislocation"], "definition": "The defect's energy in the perfect crystal less that at its best place found at the core, each over the same cell without it, so that a positive value means attraction. The defect is defined by the atoms added and removed, and may take any shape. The main value has the Fermi level at the middle of each method's own gap, and on each side the charge that HSE06 makes stable there, among those found. The cores' own bands keep their filling.", "cell": "A periodic cell of 576 atoms, 16.0 Å long along the line, has two straight dislocations of opposite sign. Each lies 20 Å from the nearest other, and the cell was strained to cancel its mean stress, except along the line. They were begun undissociated, and the cell is too small for widely split partials. The two cores are chemically unlike, and can carry opposite charges, which shifts each one's electrostatic potential. One dislocation takes the defect.", "method": "Plane-wave PAW DFT in our DFT code, at 0 K, with no vibrations or spin–orbit coupling. Every run has a cutoff of 330 eV (the middle of its fade, and below the program's default for many elements), with our DFT code's larger frozen core for As, and Gaussian smearing of 0.01 eV. r²SCAN relaxed the structures, at its own lattice. The values in HSE06 and a dielectric-dependent r²SCAN hybrid (8.6% exact exchange, which is 1/ε∞ in r²SCAN) are single points on those. Each supercell's energy follows our DFT code's search for lower electronic states, magnetic ones included. The reference is a perfect supercell of 576 atoms with the same length along the line. Forces are under 0.02 eV/Å, at the k-point (¼, ¼, ¼). Charged cells have Kumagai and Oba's correction, with r²SCAN's static permittivity (a mean of 13.7), and the two cells are aligned by the potential at the atoms farthest from the cores. A charge counts only where our own test finds its carriers bound to the defect, and not spread through the cell or along a core. A carrier that only a hybrid's own relaxation would trap is missed.", "search": "At the core the learned potential PET-MAD made 57 relaxations, from unlike sites and from random leaps. At each charge of the main search another learned potential relaxed 37 starts. In 128 more in all, a neighbour had filled the vacancy. DFT relaxed 38 structures: the lowest of those and some sites picked for their strain or bonding, and at other charges its own lowest and some with a bond opened. The perfect crystal was searched likewise, with 31 in DFT.", "known_errors": "This kind of calculation missed its small check against measurements. In Si, r²SCAN binds neutral O 44% and neutral B 90% more strongly than measured, and neutral Au 53% more weakly, though measurements average over sites. A weaker check of sites, mostly against images of nitride alloys, passed with 9 of 10: in eight cases in GaN, AlN and diamond (four from one experiment) r²SCAN puts the solute on the observed side of the core, as its size alone would, and in GaN it picks the dislocation that gathers more Al, but not the one that gathers more Mg. Binding energies in other hosts, and the charge levels, are unchecked. In 15 repeats, a cell with 1.8 times the atoms changed r²SCAN's binding by 0.025 eV (3%) on average, and by up to 0.08 eV (20%) for a charged dopant in GaAs. In 5, a longer line changed it by 0.016 eV (1%) on average. In 29 random cases, two searches from different seeds, one twice as wide and neither with exchanges of atoms, gave main values within 0.05 eV in 25. For a vacancy and an interstitial in SiC they differed by 0.6 and 0.7 eV (19 and 66%). In 6 cases the energy at some charge differed by over 0.1 eV, so the other charges and the levels are less sure. On 67 bindings in 14 semiconductors, r²SCAN in VASP differed by 0.024 eV (2%) on average, and at most by 0.18 eV (43%), for Cu in InP. That leaves out five in which VASP ended in another spin state, and those in which it gave no value. In 58 tests of r²SCAN, PBEsol and RPBE on small cells, these settings gave forces within 0.5% of those at 600 eV with the default cores.", "doubts": ["A charged defect's binding here includes the electrostatic potential of a charged line, which depends on the distance to the other core, and in a real crystal on its screening."], "charge": {"at_the_core": -1, "in_the_perfect_crystal": 1}, "binding_energy_eV": {"r²SCAN": 2.0, "HSE06": 2.02, "dielectric-dependent r²SCAN hybrid": 2.03}, "agreement": "All find attraction. They span 0.03 eV, or 1% of their mean size.", "by_charge": {"+3": {"r²SCAN at the core": "4 Ga at 3.04–3.47 Å from the defect's middle, 0.0 μB, but not stable while the clean core is neutral, so the core itself may hold these carriers", "r²SCAN in the perfect crystal": "4 Ga at 2.98 Å from the defect's middle, 0.0 μB, and metastable, as freeing carriers to a band gains 0.31 eV"}, "+2": {"r²SCAN at the core": "1 Ga at 2.40 Å from the defect's middle, 1.0 μB, but not stable while the clean core is neutral, so the core itself may hold these carriers", "r²SCAN in the perfect crystal": "4 Ga at 2.69–2.74 Å from the defect's middle, 1.0 μB, and metastable, as freeing carriers to a band gains 0.28 eV"}, "+1": {"r²SCAN at the core": "1 As + 1 Ga at 1.84–1.85 Å from the defect's middle, 0.0 μB", "r²SCAN in the perfect crystal": "2 Ga at 2.01–2.03 Å from the defect's middle, 0.0 μB", "binding_eV": {"r²SCAN": 1.38, "HSE06": 1.35}}, "0": {"r²SCAN at the core": "1 As + 1 Ga at 1.82–1.90 Å from the defect's middle, 1.0 μB, and metastable, as freeing carriers to a band gains 0.10 eV", "r²SCAN in the perfect crystal": "3 Ga at 1.98–2.28 Å from the defect's middle, 1.0 μB"}, "−1": {"r²SCAN at the core": "4 Ga at 1.83–2.35 Å from the defect's middle, 0.0 μB", "r²SCAN in the perfect crystal": "4 Ga at 2.05–2.06 Å from the defect's middle, 0.0 μB", "binding_eV": {"r²SCAN": 2.12, "HSE06": 2.18}}, "−2": {"r²SCAN at the core": "2 Ga + 1 As at 1.94–2.23 Å from the defect's middle, 1.0 μB, but not stable while the clean core is neutral, so the core itself may hold these carriers", "r²SCAN in the perfect crystal": "3 As + 1 Ga at 2.18–2.40 Å from the defect's middle, 1.0 μB, and metastable, as freeing carriers to a band gains 0.16 eV"}, "−3": {"r²SCAN at the core": "2 Ga + 1 As at 1.97–2.19 Å from the defect's middle, 0.0 μB, but not stable while the clean core is neutral, so the core itself may hold these carriers", "r²SCAN in the perfect crystal": "3 As + 1 Ga at 2.17–2.53 Å from the defect's middle, 0.0 μB"}}, "charge_levels": {"about": "Transitions between the charges that count, in eV above the perfect crystal's valence edge, so with no shallow, hydrogen-like ones. HSE06 has only the charges that r²SCAN makes stable, or nearly so, in or near its gap, at the core or in the crystal. The core's are given only within the window in which the clean core stays neutral, as judged by the clean array's bands and by opening or forming a bond to trap two carriers, with like trials of one.", "r²SCAN": {"crystal's_gap": 0.96, "in_the_perfect_crystal": {"+1/−1": 0.54, "−1/−3": 0.85}, "window": [0.16, 0.72], "at_the_core": "none found", "binding_eV_with_the_Fermi_level_at_the_window's_ends": [1.38, 2.12]}, "HSE06": {"crystal's_gap": 1.36, "in_the_perfect_crystal": {"+3/+1": 0.07, "+1/−1": 0.76, "−1/−3": 1.18}, "window": [0.17, 1.08], "at_the_core": {"+1/−1": 0.35}, "binding_eV_with_the_Fermi_level_at_the_window's_ends": [1.35, 2.18]}}, "by_place": {"about": "r²SCAN's binding at each unlike place that it relaxed, with the charge +1 there and in the perfect crystal. It leaves out 2 where the defect didn't hold that charge or the other dislocation changed, which may be lower. A vacancy that hopped has no volume here.", "columns": ["x from the core's middle (Å)", "y", "the clean site's volume (% over the crystal's)", "nearest atoms", "binding (eV)"], "rows": [[-0.2, 1.0, null, "1 As + 1 Ga at 1.84–1.85 Å from the defect's middle", 1.38], [-0.5, 3.2, -5.9, "4 Ga at 1.93–2.69 Å from the defect's middle", 1.17], [-0.2, 0.9, null, "1 Ga + 1 As at 1.84–2.21 Å from the defect's middle", 1.16], [-2.1, -0.3, 2.1, "2 Ga at 2.05–2.22 Å from the defect's middle", 1.1], [-0.1, -3.4, 15.2, "1 Ga at 1.84 Å from the defect's middle", 0.34], [-9.8, 9.5, 0.2, "2 Ga at 2.00–2.03 Å from the defect's middle", 0.03, "between the dislocations"], [-0.1, -3.4, 15.2, "4 Ga + 3 As at 3.22–4.00 Å from the defect's middle", -0.42]]}, "structures_in_r²SCAN": {"about": "Of the main states. Atoms are given in Å from the middle of the defect, with z along the line, and at the core y normal to {111}. The crystal's nearest neighbours are 2.45 Å apart.", "clean_core": {"period_ang": 4.01, "in_8.02_ang_of_line": {"rings_of_3_4_5_or_7_atoms": {"5": 2, "7": 6}, "atoms_without_their_four_usual_neighbours": {"Ga bonded to 2 As and 1 Ga": 2, "Ga bonded to 3 As and 1 Ga": 2}}, "shortest_and_longest_bonds_ang": {"Ga–As": [2.38, 2.65], "Ga–Ga": [2.42, 2.42]}, "least_and_greatest_bond_angle_deg": [93, 143]}, "at_the_core": {"ang_from_the_core's_middle": 3.2, "side": "the extra half-plane's (compressed)", "clean_site's_Voronoi_volume_percent_over_the_crystal's": -5.9, "clean_site's_neighbours": {"Ga": 4}, "electron's_potential_energy_at_the_clean_site_over_the_far_atoms'_eV": 0.1, "nearest_atoms": "4 Ga at 1.83–2.35 Å from the defect's middle", "ang_off_its_site": 0.01, "host_atoms_that_moved_over_0.3_bonds": 1, "moment_added_to_the_cell_muB": 0.0, "charge_correction_eV": 0.04, "atoms": ["Ga 0.12 -1.46 1.10", "Ga -0.57 0.75 -1.63", "Ga 1.77 0.77 -0.41", "Ga -1.08 0.52 2.02", "As -2.94 -0.11 -1.54", "As 3.04 0.10 1.64", "Ga 2.44 -2.25 1.53", "As -1.51 -3.28 0.67", "As -1.15 3.00 2.04", "As -1.13 3.14 -1.91", "Ga 0.37 -2.20 -3.15", "As 2.18 3.18 -0.13", "As 3.25 -0.03 -2.22", "As 0.02 0.03 -3.97", "Ga -2.80 -2.56 -1.34", "As -3.34 -0.19 2.40", "As -0.06 0.03 4.17", "Ga 2.66 -2.38 -2.42"]}, "in_the_perfect_crystal": {"nearest_atoms": "2 Ga at 2.01–2.03 Å from the defect's middle", "ang_off_its_site": 0.0, "host_atoms_that_moved_over_0.3_bonds": 0, "moment_added_to_the_cell_muB": 0.0, "charge_correction_eV": 0.06, "atoms": ["Ga -0.98 0.44 -1.70", "Ga -0.12 -2.01 -0.21", "Ga 2.68 0.94 -0.01", "Ga -1.36 0.95 2.34", "As 1.06 -3.10 1.83", "As -1.11 3.04 -1.91", "As -3.42 -0.03 -1.98", "As 0.00 -0.03 -3.95", "As -2.30 -3.22 -0.03", "As 1.12 -3.22 -2.01", "As 3.48 -0.01 2.04", "As 2.31 3.31 0.01", "As -1.15 3.31 2.01", "As 0.02 -0.01 4.05", "As 3.49 -0.02 -2.06", "As -3.53 -0.02 2.00"]}}, "run_times": ["r²SCAN relaxation of the host alone in the dipole's cell, with a search for lower electronic states, in our DFT code (576 atoms): 45 s on one H200.", "a search of a defect's sites and shapes, with the learned potential PET-MAD, 2 runs (576 atoms): 223 to 319 s each on 16 vCPUs (AMD EPYC, Intel Xeon).", "r²SCAN relaxation of the defect in the dipole's cell, with a search for lower electronic states, in our DFT code, 38 runs (575 atoms): 49 to 176 s each on one H100.", "relaxations with a learned potential, and not DFT, 22 runs (575 atoms): 4 to 20 s each on one shared H100.", "HSE06 single point of the defect in the dipole's cell, with a search for lower electronic states, in our DFT code, 3 runs (575 atoms): 100 to 102 s each on one H100.", "HSE06 single point of the host alone in the dipole's cell, with a search for lower electronic states, in our DFT code (576 atoms): 92 s on one H200.", "r²SCAN relaxation of carriers that the clean core traps, in the dipole's cell, with a search for lower electronic states, in our DFT code, 5 runs (576 atoms): 67 to 129 s each on one H100.", "r²SCAN relaxation of carriers that the clean core traps, in the dipole's cell, with a search for lower electronic states, in our DFT code (576 atoms): 73 s on one H200.", "dielectric-dependent r²SCAN hybrid single point of the defect in the dipole's cell, with a search for lower electronic states, in our DFT code (575 atoms): 129 s on one H100.", "dielectric-dependent r²SCAN hybrid single point of the host alone in the dipole's cell, with a search for lower electronic states, in our DFT code (576 atoms): 111 s on one H200.", "r²SCAN relaxation of the host alone in the perfect supercell, with a search for lower electronic states, in our DFT code (576 atoms): 41 s on one H100.", "r²SCAN relaxation of the defect in the perfect supercell, with a search for lower electronic states, in our DFT code, 20 runs (575 atoms): 44 to 157 s each on one H100.", "r²SCAN relaxation of the defect in the perfect supercell, with a search for lower electronic states, in our DFT code, 11 runs (575 atoms): 43 to 133 s each on one H200.", "HSE06 single point of the defect in the perfect supercell, with a search for lower electronic states, in our DFT code (575 atoms): 89 s on one H200.", "HSE06 single point of the host alone in the perfect supercell, with a search for lower electronic states, in our DFT code (576 atoms): 87 s on one H200.", "HSE06 single point of the defect in the perfect supercell, with a search for lower electronic states, in our DFT code, 3 runs (575 atoms): 95 to 100 s each on one H100.", "dielectric-dependent r²SCAN hybrid single point of the defect in the perfect supercell, with a search for lower electronic states, in our DFT code (575 atoms): 127 s on one H100.", "dielectric-dependent r²SCAN hybrid single point of the host alone in the perfect supercell, with a search for lower electronic states, in our DFT code (576 atoms): 114 s on one H200."]}